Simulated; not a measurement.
{"film": "amorphous ZrO₂", "guest": "Ir", "charge": "+1", "method": "Plane-wave PAW DFT in our DFT code, at Γ, in fixed periodic cells with one added atom of the guest. Many starts were proposed by a learned potential, and r²SCAN found every structure here, with a cutoff of 330 eV, coarse grids and a held total spin. Energies are single points at those structures, with a free spin and the program's search for lower electronic states, in r²SCAN, r²SCAN+rVV10 and PBEsol at 570 eV, and in HSE06 and DD-PBE0 at 510 eV. (The cutoffs are smooth, and the program's warnings quote their upper ends, 10% higher.) Another method may prefer another site, spin or path than r²SCAN's. DD-PBE0 is PBE0 with 1/ε∞ of exact exchange, here 0.22. A full shell with a wide gap was tested for a magnetic state only in r²SCAN. There is no spin–orbit coupling, and no thermal or zero-point term. A cell's highest filled and lowest empty Kohn–Sham levels are given where they lie at the guest, shifted for its images, which can put them outside the gap.", "cells": "The film is modelled by 6 periodic cells, with no surface, which were chosen from 12 for a low energy and a wide gap. First the learned potential PET-MAD-S 1.6 quenched them from the melt at a median rate of about 70 K/ps, with springs to keep hot anions from pairing. r²SCAN, in an earlier build of our DFT code, then aged each by keeping whichever of over 100 local disturbances lowered it, and r²SCAN+rVV10 relaxed it to zero stress. This record uses 3 of them.", "check_against_measurements": "This film and charge haven't been checked. In the method's main check, which it missed, singly charged ions' barriers in SiO₂ and As₂Se₃ were about a quarter too low. Six looser comparisons were from 56% too low to 31% too high, and four disputed or doubtful measurements were missed by factors of 2 to 9.", "known_errors": "Cells' barriers scatter by a median 21% of their mean. A missed chain leaves a barrier too high, and a missed site too low. Searched twice as hard from another seed, 11 barriers under 2.8 eV moved by a mean of 7% (37% at worst). Higher ones are usually too high: 11 moved by a mean of 12% (39% at worst), mostly downwards. The RPA, at r²SCAN's structures, differed from 113 full shells' barriers by a mean of 4%, and VASP's r²SCAN from 14 barriers by 1%. In cells four times as large, 9 barriers at charge +1 moved by a mean of 1.4%, and 3 other saddles weren't found again. Real films have rarer and deeper traps, and other defects, than a few small cells do.", "film_alone": {"atoms_in_a_cell": {"O": 72, "Zr": 36}, "density_g_per_cm3": 5.51, "r²SCAN_permittivity_at_Γ_as_a_median_of_three_cells": {"static": 21.48, "optical": 4.61}, "gap_at_Γ_eV": {"r²SCAN": 4.1, "r²SCAN+rVV10": 4.09, "PBEsol": 3.59, "HSE06": 5.17, "DD-PBE0": 5.66}}, "definitions": "A cell's barrier is the highest top on the lowest chain of hops found that takes the guest from its lowest site to a site at least 10 Å away, and counts from the lowest site. The search, in r²SCAN, pulled the guest from the low sites in many directions, ran elastic bands between some of them, converged the saddles that mattered, and relaxed to both sides of each. The other methods were run only at the first site and r²SCAN's one or two highest tops, so they can miss their own highest. It's that atom's own barrier, with no field and no other defect. The charge is the whole cell's, and the barrier has no correction for its images. The film's strain energy is that of its atoms as they stand, with the guest taken away, over the untouched film. Its lasting change compares the last site with the first, each emptied and relaxed. Two of the film's atoms count as bonded up to 0.33 Å over their covalent radii's sum, unless both are Si, Ge, B or P and they share two or more N, O or C neighbours. A bond is listed as broken or made only if their distance also changes by over 0.5 Å, and a metal's contacts with metals, Si or Ge aren't listed.", "this_charge's_mean_energy_over_the_stablest_at_mid-gap_eV": {"HSE06": 0.8}, "mean_barrier_eV": {"r²SCAN": 3.38, "r²SCAN+rVV10": 3.4, "PBEsol": 3.08, "HSE06": 3.3, "DD-PBE0": 3.3}, "methods_spread_percent_of_r²SCAN's": 9, "methods_agree_on_the_cells'_order": false, "rates": {"about": "log₁₀ of the rate a second of such a move, from each method's mean barrier, with an assumed prefactor of 10¹³ a second, no field, and the film and the charge unchanged. An error of 0.2 eV is 1.5 powers of ten at 400 °C.", "100 °C": {"r²SCAN": -32.7, "r²SCAN+rVV10": -32.9, "PBEsol": -28.6, "HSE06": -31.6, "DD-PBE0": -31.6, "r²SCAN's_slowest_and_fastest_cells": [-34.0, -31.5]}, "400 °C": {"r²SCAN": -12.3, "r²SCAN+rVV10": -12.5, "PBEsol": -10.1, "HSE06": -11.7, "DD-PBE0": -11.7, "r²SCAN's_slowest_and_fastest_cells": [-13.1, -11.6]}}, "by_cell": {"cell 1": {"search": "6 paths that a learned potential proposed, 261 pulls and 9 bands met 201 sites and 28 converged saddles, in 10,379 force calls, of which the last 4,802 gained little or nothing.", "barrier_eV": {"r²SCAN": 3.36, "r²SCAN+rVV10": 3.34, "PBEsol": 3.11, "HSE06": 3.45, "DD-PBE0": 3.42}, "r²SCAN": {"lowest_site": {"film's_bonds_changed": {"broken": {"Zr–O": 5}, "made": {"Zr–O": 5}}, "neighbours_Å": "O 1.94, O 2.00, O 2.07, O 2.22, Zr 2.59, Zr 3.07", "guest's_Bader_charge_e": 0.51, "cell's_moment_μB": 0, "highest_filled_level": {"over_the_film's_valence_edge_eV": 1.55, "share_on_the_guest": 0.64}, "film's_strain_energy_eV": 2.46, "atoms_within_3.6_Å_of_the_guest_xyz": "O 0.38 0.00 1.90; O 0.87 -1.63 -0.78; O -0.66 -0.13 -1.95; O -1.22 1.65 0.86; Zr -2.45 0.64 -0.55; Zr 1.52 -0.03 -2.48; O -2.75 -0.51 1.04; Zr 2.71 1.43 0.11; Zr -1.57 0.32 2.64; O -1.19 2.34 -1.76; O 1.78 1.93 -1.75; Zr -0.69 -2.33 -2.25; O 1.29 3.12 0.37; O 3.18 -0.37 -1.26; O 3.02 0.16 1.72; O 1.03 -2.67 2.04"}, "highest_top": {"distance_from_the_lowest_site_Å": 7.8, "film's_bonds_changed_since_then": {"broken": {"Zr–O": 5}, "made": {"Zr–O": 6}}, "neighbours_Å": "O 1.98, O 1.99, O 2.10, Zr 2.51, Zr 2.62, O 2.65, O 2.66", "guest's_Bader_charge_e": 0.47, "cell's_moment_μB": 0, "highest_filled_level": {"over_the_film's_valence_edge_eV": 1.46, "share_on_the_guest": 0.63}, "lowest_empty_level": {"over_the_film's_valence_edge_eV": 2.94, "share_on_the_guest": 0.45}, "film's_strain_energy_eV": 1.84, "atoms_within_3.6_Å_of_the_guest_xyz": "O 0.49 -0.17 -1.92; O 0.69 -1.62 0.91; O 0.04 0.72 1.97; Zr -0.62 2.29 0.81; Zr 1.43 -1.90 -1.10; O -1.65 1.80 -1.02; O 0.95 2.41 -0.59; O -2.36 -0.98 -0.82; Zr 2.05 -0.14 1.78; O 2.92 -0.59 -0.16; O -2.47 0.92 1.57; Zr -1.45 0.50 -2.69; Zr -1.41 -0.40 3.00; O -0.24 -3.03 -1.43; Zr -1.90 -2.89 0.01; O -2.09 -2.01 1.96; Zr 2.22 1.66 -2.21"}, "hops": [{"top_eV": 3.1, "neighbours_at_the_top_Å": "O 1.83, O 1.91, O 2.18, Zr 2.49", "next_site_eV": 1.9, "neighbours_there_Å": "O 2.01, O 2.05, O 2.05, O 2.11, Zr 2.56, Zr 2.63, O 2.66", "guest_moves_Å": 4.2, "film's_largest_move_Å": 1.9, "lesser_sites_passed": 12}, {"top_eV": 3.07, "neighbours_at_the_top_Å": "O 1.98, O 2.07, O 2.13, Zr 2.54, Zr 2.70", "next_site_eV": 0.13, "neighbours_there_Å": "O 2.05, O 2.10, O 2.12, O 2.16, O 2.63", "guest_moves_Å": 2.3, "film's_largest_move_Å": 0.5, "lesser_sites_passed": 1}, {"top_eV": 1.54, "neighbours_at_the_top_Å": "O 1.97, O 2.00, O 2.07, O 2.24", "next_site_eV": 0.18, "neighbours_there_Å": "O 1.94, O 2.01, O 2.05, O 2.09, Zr 2.64", "guest_moves_Å": 1.3, "film's_largest_move_Å": 0.5, "lesser_sites_passed": 1}, {"top_eV": 2.45, "neighbours_at_the_top_Å": "O 1.94, O 1.96, O 2.03, O 2.37, O 2.45, Zr 2.49", "next_site_eV": 1.06, "neighbours_there_Å": "O 2.00, O 2.03, O 2.06, O 2.19, Zr 2.45", "guest_moves_Å": 1.7, "film's_largest_move_Å": 1.1, "lesser_sites_passed": 1}, {"top_eV": 3.36, "neighbours_at_the_top_Å": "O 1.98, O 1.99, O 2.10, Zr 2.51, Zr 2.62, O 2.65, O 2.66", "next_site_eV": 0.41, "neighbours_there_Å": "O 1.96, O 2.02, O 2.07, O 2.11, Zr 2.53", "guest_moves_Å": 3.6, "film's_largest_move_Å": 1.5, "lesser_sites_passed": 6}, {"top_eV": 1.49, "neighbours_at_the_top_Å": "O 1.96, O 1.97, O 2.06, Zr 2.66", "next_site_eV": 0.27, "neighbours_there_Å": "O 1.91, O 1.95, O 2.08, Zr 2.71, Zr 2.97", "guest_moves_Å": 1.6, "film's_largest_move_Å": 0.6, "lesser_sites_passed": 1}], "film's_bonds_changed_at_the_end": "none", "lasting_change_in_the_film_eV": 0.0}}, "cell 2": {"search": "13 paths that a learned potential proposed, 321 pulls and 16 bands met 218 sites and 53 converged saddles, in 13,202 force calls, of which the last 4,792 gained little or nothing.", "barrier_eV": {"r²SCAN": 3.29, "r²SCAN+rVV10": 3.35, "PBEsol": 3.02, "HSE06": 3.13, "DD-PBE0": 3.15}, "r²SCAN": {"lowest_site": {"film's_bonds_changed": {"broken": {"Zr–O": 8}, "made": {"Zr–O": 9}}, "neighbours_Å": "O 1.98, O 2.02, O 2.03, O 2.04", "guest's_Bader_charge_e": 0.58, "cell's_moment_μB": 0, "highest_filled_level": {"over_the_film's_valence_edge_eV": 1.53, "share_on_the_guest": 0.58}, "film's_strain_energy_eV": 3.18, "atoms_within_3.6_Å_of_the_guest_xyz": "O -1.07 1.28 1.07; O 1.57 1.17 -0.49; O 1.02 -1.60 -0.71; O -1.55 -1.23 0.52; Zr 0.63 1.26 -2.32; Zr -2.22 -0.81 -1.58; O 1.11 -2.31 1.66; Zr -0.53 -3.03 0.35; Zr -1.90 2.49 -0.33; O -1.01 0.22 -3.07; O -1.11 -2.51 -1.89; O 0.91 1.04 3.05; Zr -3.01 -0.22 1.60; O -0.54 2.84 -1.99"}, "highest_top": {"distance_from_the_lowest_site_Å": 2.5, "film's_bonds_changed_since_then": {"broken": {"Zr–O": 8}, "made": {"Zr–O": 6}}, "neighbours_Å": "O 2.10, O 2.10, O 2.11, O 2.29, O 2.30, Zr 2.63, Zr 2.65", "guest's_Bader_charge_e": 0.47, "cell's_moment_μB": 0, "highest_filled_level": {"over_the_film's_valence_edge_eV": 1.39, "share_on_the_guest": 0.57}, "lowest_empty_level": {"over_the_film's_valence_edge_eV": 3.18, "share_on_the_guest": 0.52}, "film's_strain_energy_eV": 2.34, "atoms_within_3.6_Å_of_the_guest_xyz": "O -1.05 -0.41 -1.77; O -1.51 1.23 0.80; O 1.45 -1.41 -0.61; O 1.36 1.71 0.66; O 0.03 -0.32 2.28; Zr 0.79 0.96 -2.32; Zr 1.60 -1.50 1.49; Zr -2.71 0.43 -0.74; O -0.31 2.48 -1.54; Zr -0.33 2.99 0.60; Zr -0.24 -2.34 -2.02; Zr -2.01 0.01 2.53; O -2.89 -1.08 1.00; O 1.41 -0.90 -2.99"}, "hops": [{"top_eV": 2.45, "neighbours_at_the_top_Å": "O 1.97, O 2.04, O 2.21, O 2.25, O 2.46, Zr 2.71", "next_site_eV": 1.18, "neighbours_there_Å": "O 1.97, O 2.04, O 2.10, O 2.11", "guest_moves_Å": 1.5, "film's_largest_move_Å": 0.9}, {"top_eV": 3.29, "neighbours_at_the_top_Å": "O 2.10, O 2.10, O 2.11, O 2.29, O 2.30, Zr 2.63, Zr 2.65", "next_site_eV": 1.24, "neighbours_there_Å": "O 2.04, O 2.07, O 2.08, O 2.15, Zr 2.67", "guest_moves_Å": 3.6, "film's_largest_move_Å": 2.2, "lesser_sites_passed": 7}, {"top_eV": 2.8, "neighbours_at_the_top_Å": "O 2.00, O 2.04, O 2.10, O 2.51, O 2.53, Zr 2.61", "next_site_eV": 0.96, "neighbours_there_Å": "O 1.97, O 2.04, O 2.08, O 2.10, Zr 2.71", "guest_moves_Å": 1.4, "film's_largest_move_Å": 0.6}, {"top_eV": 3.29, "neighbours_at_the_top_Å": "O 1.93, O 2.01, O 2.02, Zr 2.56, Zr 2.68", "next_site_eV": 0.58, "neighbours_there_Å": "O 2.04, O 2.07, O 2.09, O 2.09, Zr 2.67", "guest_moves_Å": 3.8, "film's_largest_move_Å": 0.6, "lesser_sites_passed": 5}, {"top_eV": 1.74, "neighbours_at_the_top_Å": "O 2.04, O 2.06, O 2.18, O 2.47", "next_site_eV": 0.26, "neighbours_there_Å": "O 2.06, O 2.08, O 2.09, O 2.09", "guest_moves_Å": 1.3, "film's_largest_move_Å": 0.4}, {"top_eV": 1.26, "neighbours_at_the_top_Å": "O 1.92, O 1.92", "next_site_eV": 1.33, "neighbours_there_Å": "O 1.97, O 1.98, O 2.14, O 2.67", "guest_moves_Å": 2.1, "film's_largest_move_Å": 0.5, "lesser_sites_passed": 1}], "film's_bonds_changed_at_the_end": {"broken": {"Zr–O": 8}, "made": {"Zr–O": 8}}, "lasting_change_in_the_film_eV": -0.92}}, "cell 3": {"search": "9 paths that a learned potential proposed, 250 pulls and 21 bands met 183 sites and 39 converged saddles, in 10,616 force calls, of which the last 5,072 gained little or nothing.", "barrier_eV": {"r²SCAN": 3.48, "r²SCAN+rVV10": 3.52, "PBEsol": 3.1, "HSE06": 3.3, "DD-PBE0": 3.34}, "r²SCAN": {"lowest_site": {"film's_bonds_changed": {"broken": {"Zr–O": 1}, "made": {"Zr–O": 1}}, "neighbours_Å": "O 2.06, O 2.07, O 2.11, O 2.17", "guest's_Bader_charge_e": 0.52, "cell's_moment_μB": 0, "highest_filled_level": {"over_the_film's_valence_edge_eV": 1.24, "share_on_the_guest": 0.7}, "film's_strain_energy_eV": 1.54, "atoms_within_3.6_Å_of_the_guest_xyz": "O 1.61 1.24 0.30; O -1.33 -1.55 -0.27; O 1.36 -1.07 -1.20; O -1.43 1.10 1.20; Zr 2.59 -0.71 0.84; Zr 0.10 2.51 1.38; Zr 0.29 -2.89 -0.61; Zr 1.66 2.10 -1.65; O -1.58 -0.12 -2.72; O 0.04 3.23 -0.83; O -1.55 -1.38 2.82; O 0.08 1.45 3.20; O 2.10 -2.78 0.53; O -0.22 -3.21 1.55"}, "highest_top": {"distance_from_the_lowest_site_Å": 3.9, "film's_bonds_changed_since_then": {"broken": {"Zr–O": 7}, "made": {"Zr–O": 5}}, "neighbours_Å": "O 2.00, O 2.01, O 2.02, O 2.38, Zr 2.61, Zr 3.00", "guest's_Bader_charge_e": 0.48, "cell's_moment_μB": 0, "highest_filled_level": {"over_the_film's_valence_edge_eV": 1.08, "share_on_the_guest": 0.6}, "lowest_empty_level": {"over_the_film's_valence_edge_eV": 3.23, "share_on_the_guest": 0.4}, "film's_strain_energy_eV": 3.85, "atoms_within_3.6_Å_of_the_guest_xyz": "O 0.49 -1.31 1.44; O 1.31 1.23 0.89; O -0.45 1.04 -1.67; O -0.41 -1.51 -1.80; Zr -2.25 1.20 -0.55; Zr 2.46 -0.73 1.16; Zr -0.08 -2.94 -0.21; O 1.83 -2.26 -0.68; Zr 1.75 -0.82 -2.30; O -2.73 0.61 1.30; O -1.17 2.99 0.34; O -1.99 -2.36 1.14; O -2.95 -0.46 -1.50; Zr 0.47 2.66 2.04; O 3.35 0.10 -0.47"}, "hops": [{"top_eV": 1.96, "neighbours_at_the_top_Å": "O 1.88, O 1.89, Zr 2.61, O 2.64, Zr 2.69", "next_site_eV": 1.21, "neighbours_there_Å": "O 1.98, O 2.07, O 2.08, O 2.11, Zr 2.63", "guest_moves_Å": 1.8, "film's_largest_move_Å": 1.0, "lesser_sites_passed": 1}, {"top_eV": 2.69, "top_is": "the highest point of a pull or a band, as no saddle converged", "neighbours_at_the_top_Å": "O 2.01, O 2.04, O 2.10, O 2.36, Zr 2.56", "next_site_eV": 1.88, "neighbours_there_Å": "O 2.03, O 2.05, O 2.10, O 2.12, Zr 2.62, Zr 2.65", "guest_moves_Å": 1.4, "film's_largest_move_Å": 1.2, "lesser_sites_passed": 1}, {"top_eV": 3.48, "top_is": "the highest point of a pull or a band, as no saddle converged", "neighbours_at_the_top_Å": "O 2.00, O 2.01, O 2.02, O 2.38, Zr 2.61, Zr 3.00", "next_site_eV": 1.59, "neighbours_there_Å": "O 1.98, O 1.99, O 2.03, O 2.07, Zr 2.71", "guest_moves_Å": 2.8, "film's_largest_move_Å": 0.5, "lesser_sites_passed": 3}, {"top_eV": 3.18, "neighbours_at_the_top_Å": "O 2.00, O 2.00, O 2.06, O 2.31, O 2.46, Zr 2.61, Zr 2.83", "next_site_eV": 1.5, "neighbours_there_Å": "O 2.04, O 2.05, O 2.06, O 2.10, O 2.67, Zr 2.69", "guest_moves_Å": 1.8, "film's_largest_move_Å": 0.5, "lesser_sites_passed": 1}, {"top_eV": 2.45, "neighbours_at_the_top_Å": "O 2.04, O 2.08, O 2.11, O 2.30, O 2.61", "next_site_eV": 0.53, "neighbours_there_Å": "O 2.03, O 2.05, O 2.08, O 2.11", "guest_moves_Å": 1.4, "film's_largest_move_Å": 0.5, "lesser_sites_passed": 1}, {"top_eV": 2.5, "neighbours_at_the_top_Å": "O 1.95, O 2.03, O 2.19, O 2.65", "next_site_eV": 1.65, "neighbours_there_Å": "O 2.00, O 2.00, O 2.03", "guest_moves_Å": 2.5, "film's_largest_move_Å": 0.4, "lesser_sites_passed": 1}], "film's_bonds_changed_at_the_end": {"broken": {"Zr–O": 1}, "made": {"Zr–O": 1}}, "lasting_change_in_the_film_eV": -0.12}}}, "doubts": ["Some of these results are doubtful; see the notes after them."], "notes_on_the_results": {"doubts": ["The highest top in cell 3 is the highest point of a pull or a band, as no saddle converged, so it's rough, and more often too high than too low."]}, "run_times": ["further relaxations at one charge, in r²SCAN at the searches' cutoff, in our DFT code, 3 runs (109 atoms): 74 to 85 s each on one H100.", "a stretch of the search for hops, in r²SCAN at the searches' cutoff, in our DFT code, 6 runs (109 atoms): 430 to 926 s each on one H100.", "searches for saddles and their ends with a learned potential, and not DFT, 6 runs (109 atoms): 541 to 779 s each on one shared H100.", "saddles from proposed paths, in r²SCAN at the searches' cutoff, in our DFT code, 3 runs (109 atoms): 163 to 204 s each on one H100.", "single points in r²SCAN, with the search for lower states, in our DFT code, 12 runs (108 to 109 atoms): 78 to 1,530 s each on 8 vCPUs (AMD EPYC 9755).", "single points in r²SCAN, then r²SCAN+rVV10, then PBEsol, with the search for lower states, in our DFT code, 7 runs (109 atoms): 184 to 652 s each on 8 vCPUs (AMD EPYC 9755).", "single points in HSE06, then DD-PBE0, with the search for lower states, in our DFT code, 7 runs (109 atoms): 33 to 53 s each on one H100.", "relaxations of the film with the guest taken out, in r²SCAN at the searches' cutoff, in our DFT code, 3 runs (108 atoms): 166 to 263 s each on 4 vCPUs (AMD EPYC 9755).", "bands that could complete a lower chain, in r²SCAN at the searches' cutoff, in our DFT code, 2 runs (109 atoms): 17 to 68 s each on one H100."]}